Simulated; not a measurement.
{"formula": "C20H10N4O2", "space_group": "P-1", "property": "band gap", "method": {"name": "HSE06, without phonons or spin–orbit coupling, but for the values that name the coupling", "program": "dft", "known_error": ""}, "notes": ["Coordinates of k are in the reciprocal axes of the conventional cell."], "values": {"band_gap_eV": 1.83, "gap_type": "direct", "valence_top_at": "zone-boundary point k = (0.5, 0, −0.5)", "conduction_bottom_at": "zone-boundary point k = (0.5, 0, −0.5)", "least_direct_gap_eV": 1.83, "band_gap_with_spin_orbit_eV": 1.83}, "structure": {"cell": {"a": 3.645, "b": 6.622, "c": 14.704, "alpha": 91.37, "beta": 97.24, "gamma": 94.98}, "sites": [["C", "2i", -0.0158, 0.0622, 0.1779], ["C", "2i", 0.0064, 0.3004, 0.3065], ["C", "2i", 0.0448, 0.6553, 0.5996], ["C", "2i", 0.0752, 0.8965, 0.7327], ["C", "2i", 0.0563, 0.5181, 0.456], ["C", "2i", 0.1189, 0.2148, 0.1247], ["C", "2i", 0.1416, 0.4559, 0.2533], ["C", "2i", 0.1929, 0.4124, 0.1628], ["C", "2i", 0.2371, 0.7213, 0.4587], ["C", "2i", 0.3207, 0.5716, 0.1081], ["H", "2i", 0.0788, 0.0897, 0.8518], ["H", "2i", 0.1821, 1.0188, 0.693], ["H", "2i", 0.1683, 0.1841, 0.0549], ["H", "2i", 0.2074, 0.6088, 0.2826], ["H", "2i", 0.345, 0.9357, 0.5701], ["O", "2i", 0.3884, 0.8216, 0.4015], ["N", "2i", 0.2135, 0.7966, 0.5473], ["N", "2i", 0.4214, 0.7019, 0.0637]], "relaxed_in": "r²SCAN+rVV10", "starting_structure": "a measured one from the Crystallography Open Database"}, "ground_state": {"method": "r²SCAN+rVV10", "program": "dft", "energy_above_hull_meV_per_atom": 253, "band_gap_eV": 1.32, "magnetic_order": "none"}, "notes_on_the_results": {"notes": ["The valence bands are as high at the zone-boundary point k = (0.5, 0, 0), to within 0.01 eV.", "Spin–orbit coupling doesn't change the gap in r²SCAN on this structure, and so is taken not to change HSE06's.", "The remaining notes are on the crystal's structure and ground state.", "Its volume ends 5% smaller than in the measured structure from which it began. The calculation leaves out thermal and zero-point expansion."]}, "run_times": {"this_property": ["HSE06 single point with band energies (36 atoms, 48 k-points, bands at 4 k-points): 24 s on 32 vCPUs (AMD EPYC).", "r²SCAN single point, 2 runs (36 atoms): 6 s (32 k-points) and 10 s (120 k-points) on 16 vCPUs (AMD EPYC).", "r²SCAN single point with band energies, 3 runs (36 atoms, 32 k-points): from 6 s (bands at 15 k-points) to 16 s (bands at 112 k-points) on 16 vCPUs (AMD EPYC), summing to 29 s.", "r²SCAN+SOC single point with band energies (36 atoms, 32 k-points, with a search for the band edges over many further k-points): 18 s on 16 vCPUs (AMD EPYC).", "Together these used 30 vCPU-minutes.", "Of these, the runs added for a study of the band edges with spin–orbit coupling (methods run: r²SCAN, r²SCAN+SOC) used 17 vCPU-minutes.", "A calculation may also rest on runs that weren't added for it."]}}